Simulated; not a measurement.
{"formula": "Mg", "space_group": "P6_3/mmc", "property": "relaxed structure and ground state", "method": {"name": "LDA", "program": "dft", "in_general": "The crystal is relaxed with density functional theory in a plane-wave PAW code, using LDA, the local density approximation, with spin. DFT starts from a learned potential's guess (PET-MAD or PET-OMat) where that lies near the starting structure, and from the starting structure too where the guess goes far. A few collinear magnetic orders are tried wherever a moment survives, and the relaxation keeps the starting symmetry unless such an order lowers it. All this is at 0 K, for perfectly ordered crystals, without zero-point energy, spin–orbit coupling, a Hubbard U or long-range dispersion forces."}, "values": {"volume_Å3_per_atom": 21.61, "density_g_per_cm3": 1.87, "formation_energy_eV_per_atom": 0.0, "band_gap_eV": 0.0, "magnetic_order": "none"}, "structure": {"cell": {"a": 3.132, "c": 5.087}, "sites": [["Mg", "2c", "1/3", "2/3", 0.25]], "relaxed_in": "LDA", "starting_structure": "a measured one from the Crystallography Open Database", "before_relaxation": {"space_group": "P6_3/mmc", "cell": {"a": 3.209, "c": 5.21}, "sites": [["Mg", "2c", "1/3", "2/3", 0.25]]}}, "measured": ["Measured at 298 K: a = 3.209 Å and c = 5.210 Å (Straumanis, Journal of Applied Physics, 1949; COD 9012001). The relaxed volume is 7.0% smaller."], "notes_on_the_results": {"notes": ["Relaxed Mg: space group P6_3/mmc, 2 atoms in the primitive cell, 21.61 Å³ per atom, 1.87 g/cm³", "Neighbours: Mg has 12 Mg (6 at 3.12 and 6 at 3.13 Å) [anticuboctahedron].", "Formation energy: 0.000 eV per atom, from hcp Mg (space group P6_3/mmc).", "Magnetism: no moments survive from a start with parallel spins.", "Band gap (LDA): none, so it is a metal. The density of states at the Fermi level, averaged over about 0.1 eV, is 0.41 per eV per atom."]}, "run_times": {"this_calculation": ["LDA single point (2 atoms, 320 k-points, spin-polarised): 1 s on 4 vCPUs (AMD EPYC).", "LDA relaxation, 2 runs (2 atoms): 4 s (2,560 k-points, 4 steps) and 7 s (5,733 k-points, 5 steps) on 4 vCPUs (AMD EPYC).", "LDA single point with band energies (2 atoms, 1,352 k-points, bands at 356 k-points): 2 s on 4 vCPUs (AMD EPYC).", "Together these used 56 vCPU-seconds."]}}